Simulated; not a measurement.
{"formula": "BaCuAlGe2", "space_group": "I-4m2", "property": "orbital make-up of the electronic states", "method": {"name": "r²SCAN, with Löwdin's projections of the states", "program": "our DFT code", "known_error": "In our tests on 61 crystals, our DFT code and VASP agreed within 0.05 eV on a centre and 1 point on a share nine times in ten, but another choice of orbitals often changes a share by 10 to 60% of itself, and typically moves a centre by 0.1 eV, or by 0.3 for an early metal's d and 0.7 for a metal's p."}, "notes": ["Our DFT code projects the states on free atoms' orbitals, made orthogonal by Löwdin's method, and our own script averages over energy, so counts and shares are approximate.", "A shell's centre is the mean energy of the middle 80% of its filled states, over all its element's atoms, and its marks are the means around their 10% and 90% points. Its count includes its share of the bonds, so a formally empty shell has one too.", "Energies are from the Fermi level, and states are counted down to −12 eV, or −17 for Ba 5p, Al 3p, Ge 4s and Ge 4p. A shell may have gaps between its marks, so its centre is a mean and needn't be a level. Weight in a distant band can pull a mark far out, and the centre too.", "Densities of states are of both spins, and are converged to about 5%, except beside narrow peaks and in dips. Those at the Fermi level are averaged over about 0.1 eV, so beside a steep edge they take in its tail.", "The rest of the states lies in shells that aren't named, such as most elements' outer s, or in no orbital, as between the atoms. Most metals' empty p shells aren't projected on, so their neighbours' counts and shares take in part of that weight.", "The empty d shell of Ba is projected on for the shares, and not for the counts.", "The d shell of Ba is wide enough to take in part of the neighbours' states, so its weight at the Fermi level can be too high.", "These states are calculated without spin–orbit coupling, which would split Ba 5p."], "structure": {"cell": {"a": 4.417, "c": 10.784}, "sites": [["Ba", "2a", 0, 0, 0], ["Cu", "2c", 0, 0.5, 0.25], ["Al", "2d", 0, 0.5, 0.75], ["Ge", "4e", 0, 0, 0.374]], "relaxed_in": "r²SCAN", "starting_structure": "a calculated one from the Alexandria database"}, "values": {"filled_shells": {"Ba 5p": {"electrons_per_atom": 5.9, "centre_eV": -13.78, "lower_mark_eV": -14.1, "upper_mark_eV": -12.0}, "Cu 3d": {"electrons_per_atom": 9.8, "centre_eV": -3.25, "lower_mark_eV": -3.9, "upper_mark_eV": -2.3}, "Al 3p": {"electrons_per_atom": 2.1, "centre_eV": -4.89, "lower_mark_eV": -10.7, "upper_mark_eV": -1.6}, "Ge 4s": {"electrons_per_atom": 1.4, "centre_eV": -9.01, "lower_mark_eV": -10.8, "upper_mark_eV": -3.8}, "Ge 4p": {"electrons_per_atom": 3.4, "centre_eV": -3.19, "lower_mark_eV": -6.9, "upper_mark_eV": -1.0}}, "states_at_the_fermi_level_per_eV_per_atom": 0.21, "mean_states_per_eV_per_atom_in_ranges_from_the_fermi_level": {"−1.5 to 0 eV": 0.3, "−0.3 to 0 eV": 0.21, "0 to 0.3 eV": 0.38, "0 to 1.5 eV": 0.37}, "shares_at_the_fermi_level_percent": {"Ge 4p": 41, "Ba 5d": 16, "Ge 4s": 9, "Al 3p": 8, "Cu 3d": 8, "the rest": 17}, "states_at_the_fermi_level_per_eV_per_atom_of_its_element": {"Ba 5d": 0.17, "Cu 3d": 0.085, "Al 3p": 0.09, "Ge 4s": 0.048, "Ge 4p": 0.22}}, "ground_state": {"method": "r²SCAN", "program": "our DFT code", "energy_above_hull_meV_per_atom": 90, "magnetic_order": "none"}, "notes_on_the_results": {"notes": ["Within 1.5 eV of the Fermi level the density of states, per eV and atom and averaged over about 0.1 eV, is highest (0.62) at +0.30 eV. It stays above half of that from +0.12 to +1.13 eV. Within 1.5 eV of the Fermi level it is lowest (0.16) at −0.40 eV."]}, "run_times": {"this_property": ["Our DFT code, r²SCAN single point with density of states, 2 runs (5 atoms, 9×9×9 k-mesh, 16×16×16 k-mesh for the density of states): 52 to 57 s each on 4 vCPUs (AMD EPYC).", "Of these, the runs added for the analysis of the shells (methods run: r²SCAN) used 3.5 vCPU-minutes.", "Of these, the runs added for the analysis of the Fermi level (methods run: r²SCAN) used 3.8 vCPU-minutes.", "A calculation may also rest on runs that weren't added for it."]}}